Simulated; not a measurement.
{"formula": "TlIn2Br4", "space_group": "C2/m", "property": "orbital make-up of the electronic states", "method": {"name": "r²SCAN+rVV10, with Löwdin's projections of the states", "program": "our DFT code", "known_error": "In our tests on 61 crystals, our DFT code and VASP agreed within 0.05 eV on a centre and 1 point on a share nine times in ten, but another choice of orbitals often changes a share by 10 to 60% of itself, and typically moves a centre by 0.1 eV, or by 0.3 for an early metal's d and 0.7 for a metal's p."}, "notes": ["Our DFT code projects the states on free atoms' orbitals, made orthogonal by Löwdin's method, and our own script averages over energy, so counts and shares are approximate.", "A shell's centre is the mean energy of the middle 80% of its filled states, over all its element's atoms, and its marks are the means around their 10% and 90% points. Its count includes its share of the bonds, so a formally empty shell has one too.", "Energies are from the valence-band top, and states are counted down to −17 eV. A shell may have gaps between its marks, so its centre is a mean and needn't be a level. Weight in a distant band can pull a mark far out, and the centre too.", "The shares of the highest filled and the lowest empty state are means over any states that are degenerate with them. Those within 0.3 eV can differ, since a flatter band nearby can outweigh that state.", "The rest of the states lies in shells that aren't named, such as most elements' outer s, or in no orbital, as between the atoms.", "These states are calculated without spin–orbit coupling, which would split Br 4p, In 5p and Tl 6p.", "The remaining notes are on the crystal's structure and ground state.", "Without spin–orbit coupling, the gap in r²SCAN+rVV10 of a halide of Tl or Pb is typically about 10% too narrow."], "caution": "The crystal's structure or ground state is in some doubt; see the notes after the results.", "structure": {"cell": {"a": 13.237, "b": 10.326, "c": 9.875, "beta": 132.05}, "sites": [["Tl", "4i", 0.3815, 0, 0.6087], ["In", "2a", 0, 0, 0], ["In", "2c", 0, 0, 0.5], ["In", "4e", 0.25, 0.25, 0], ["Br", "4i", 0.2633, 0, 0.8153], ["Br", "4i", 0.3125, 0, 0.2457], ["Br", "8j", 0.0646, 0.1767, 0.3651]], "relaxed_in": "r²SCAN+rVV10", "starting_structure": "a calculated one from the Alexandria database"}, "values": {"filled_shells": {"Tl 6s": {"electrons_per_atom": 2.0, "centre_eV": -4.18, "lower_mark_eV": -5.5, "upper_mark_eV": -1.1}, "Tl 6p": {"electrons_per_atom": 0.8, "centre_eV": null, "lower_mark_eV": null, "upper_mark_eV": -1.4}, "In 5s": {"electrons_per_atom": 1.7, "centre_eV": -3.08, "lower_mark_eV": -6.1, "upper_mark_eV": -0.3}, "In 5p": {"electrons_per_atom": 1.0, "centre_eV": null, "lower_mark_eV": null, "upper_mark_eV": -2.3}, "Br 4p": {"electrons_per_atom": 5.3, "centre_eV": -2.58, "lower_mark_eV": -4.5, "upper_mark_eV": -1.2}}, "shares_within_0.3_eV_of_the_valence_band_top_percent": {"Br 4p": 52, "In 5s": 45, "Tl 6p": 1, "the rest": 1}, "shares_within_0.3_eV_of_the_conduction_band_bottom_percent": {"In 5s": 45, "Br 4p": 37, "Tl 6p": 9, "In 5p": 2, "the rest": 7}, "shares_of_the_highest_filled_state_percent": {"Br 4p": 54, "In 5s": 45, "the rest": 1}, "shares_of_the_lowest_empty_state_percent": {"In 5s": 44, "Br 4p": 34, "Tl 6p": 13, "In 5p": 2, "the rest": 7}}, "ground_state": {"method": "r²SCAN+rVV10", "program": "our DFT code", "energy_above_hull_meV_per_atom": 89, "magnetic_order": "none"}, "notes_on_the_results": {"notes": ["Part of Tl 6p lies far down, among the s bands, which pull its lower mark down to −14.9 eV, and can pull its centre too, which comes out at −4.62 eV, so neither is given as a value.", "Part of In 5p lies far down, among the s bands, which pull its lower mark down to −15.0 eV, and can pull its centre too, which comes out at −5.51 eV, so neither is given as a value.", "The remaining notes are on the crystal's structure and ground state.", "The crystal's relaxation moved far from the starting structure."]}, "run_times": {"this_property": ["Our DFT code, r²SCAN+rVV10 single point with density of states (14 atoms, 4×4×4 k-mesh, 8×8×8 k-mesh for the density of states): 81 s on 16 vCPUs (Intel Xeon)."]}}